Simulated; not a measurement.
{"formula": "Y2Ni3PdGa4", "space_group": "P-4m2", "property": "electric field gradients and quadrupole couplings", "method": {"name": "r²SCAN", "program": "our DFT code", "known_error": "In our tests on 74 crystals, 83 quadrupole couplings of various elements lay typically 10% from the measured ones, and within 25% four times in five, though small ones can be far off."}, "notes": ["The gradients are for atoms at rest. Vzz is the tensor's principal value of largest size. A coupling is the size of eQVzz/h, for the isotope's tabulated quadrupole moment Q (Stone, IAEA, INDC(NDS)-0833, 2021). A site's number counts its element's sites in the structure's order.", "The gradient at Pd is what is left of large parts that cancel. In our repeats of gradients over 0.3 × 10²¹ V/m² that passed our other checks, our DFT code's and VASP's sizes differed by over a quarter at 3 of 36 sites of Pd and 12 of 55 of Pt."], "caution": "Some of these results are doubtful; see the notes after them.", "values": {"sites": {"Y": {"Vzz_1e21_V_per_m2": 3.84, "asymmetry": 0.06}, "Ni1": {"Vzz_1e21_V_per_m2": -0.59, "asymmetry": 0.0, "isotope": "61Ni", "quadrupole_coupling_size_MHz": 2.31, "highest_NQR_line_MHz": 1.15}, "Ni2": {"Vzz_1e21_V_per_m2": -0.12, "asymmetry": 0.32, "isotope": "61Ni", "quadrupole_coupling_size_MHz": 0.469, "highest_NQR_line_MHz": 0.238}, "Pd": {"Vzz_1e21_V_per_m2": 0.33, "asymmetry": 0.0, "isotope": "105Pd", "quadrupole_coupling_size_MHz": 5.23, "highest_NQR_line_MHz": 1.57}, "Ga1": {"Vzz_1e21_V_per_m2": -3.94, "asymmetry": 0.0, "Vzz_axis": "along c", "isotope": "69Ga", "quadrupole_coupling_size_MHz": 16.3, "highest_NQR_line_MHz": 8.15}, "Ga2": {"Vzz_1e21_V_per_m2": -3.96, "asymmetry": 0.0, "Vzz_axis": "along c", "isotope": "69Ga", "quadrupole_coupling_size_MHz": 16.4, "highest_NQR_line_MHz": 8.19}, "Ga3": {"Vzz_1e21_V_per_m2": -4.89, "asymmetry": 0.11, "Vzz_axis": "along c (towards a neighbouring Ni)", "isotope": "69Ga", "quadrupole_coupling_size_MHz": 20.2, "highest_NQR_line_MHz": 10.1}}}, "structure": {"cell": {"a": 4.003, "c": 10.272}, "sites": [["Y", "2g", 0, 0.5, 0.2635], ["Ni", "1a", 0, 0, 0], ["Ni", "2g", 0, 0.5, 0.632], ["Pd", "1b", 0.5, 0.5, 0], ["Ga", "1c", 0.5, 0.5, 0.5], ["Ga", "1d", 0, 0, 0.5], ["Ga", "2g", 0, 0.5, 0.8596]], "relaxed_in": "r²SCAN", "starting_structure": "a calculated one from the Alexandria database"}, "ground_state": {"method": "r²SCAN", "program": "our DFT code", "energy_above_hull_meV_per_atom": 19, "magnetic_order": "none"}, "notes_on_the_results": {"notes": ["By Löwdin's projections, Ga1's p orbital along the axis of Vzz holds 0.94 electrons, and the two across it 0.77 each on average; Ga2's p orbital along the axis of Vzz holds 0.93 electrons, and the two across it 0.77 each on average; Ga3's p orbital along the axis of Vzz holds 0.87 electrons, and the two across it 0.83 each on average. These counts move charge from anions to cations, so they compare only between sites with like neighbours, and to about 0.03 electron. In our tests an imbalance of under 0.2 electron followed the gradient poorly.", "The gradient at Ni1 and Ni2 is less sure than the known error says. In our repeats of gradients over 0.3 × 10²¹ V/m² that passed our other checks, our DFT code's and VASP's sizes differed by over a quarter at 17 of 48 sites of Ni and 12 of 44 of Ir, against 4% of all others.", "At Y, Ni1, Ni2 and Pd, a coarser mesh of k-points may change the gradient by up to a quarter, or by 0.04 × 10²¹ V/m² where it is small."]}, "run_times": {"this_property": ["Our DFT code, r²SCAN single point with electric field gradients (10 atoms, 2,400 k-points): 33 s on 16 vCPUs (AMD EPYC).", "Our DFT code, r²SCAN single point with electric field gradients (10 atoms, 1,152 k-points): 69 s on 4 vCPUs (AMD EPYC).", "Our DFT code, r²SCAN single point (10 atoms, 576 k-points): 56 s on 4 vCPUs (AMD EPYC).", "Together these used 17 vCPU-minutes."]}}